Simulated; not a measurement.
{"formula": "HfCrRuGa", "space_group": "F-43m", "property": "magnetic ground state among collinear orders", "method": {"name": "r²SCAN", "program": "dft", "known_error": "On metals of V to Ni other than oxides and halides in our tests, it told rightly whether a magnet has a net moment or is an antiferromagnet in 82 of 96, made strong magnets' net moments 14% too large on average, and gave moments to 13 of 22 that have no magnetic order. Its competing phases and elements may have used any of our builds. Put on one zero, their energies agreed within 0.13 meV per atom in nine of ten, but about one magnetic run in fifty ended in another state."}, "notes": ["The moments are spins alone, and a site's is that within a sphere whose radius is about 0.4 of its atom's shortest bond.", "The values with spin–orbit coupling rest on a further run, with no atom moved and the spins started along c. All the others leave it out.", "The polarisation is averaged over about 0.1 eV.", "r²SCAN puts the magnetic metals Cr, Fe and Co too low in energy beside many of their compounds, so one that has been made can seem unstable, most of all where that element is among its competing phases.", "r²SCAN can give a metal moments that are too large, or that the real one lacks, and can choose the wrong order."], "caution": "Some of these results are doubtful; see the notes after them.", "structure": {"cell": {"a": 6.263}, "sites": [["Hf", "4a", 0, 0, 0], ["Cr", "4c", 0.25, 0.25, 0.25], ["Ru", "4d", 0.75, 0.75, 0.75], ["Ga", "4b", 0.5, 0.5, 0.5]], "relaxed_in": "r²SCAN", "starting_structure": "a calculated one from the Open Quantum Materials Database"}, "values": {"magnetic_order": "ferromagnetic", "kind_of_order_is_decided_in_this_method": true, "net_moment_μB_per_formula_unit": 3.0, "magnetisation_T": 0.57, "site_moments_μB": {"Hf": -0.09, "Cr": 3.09, "Ru": -0.04, "Ga": -0.07}, "spin_polarisation_at_fermi_level_percent": 100, "whole_band_gap_of_the_insulating_spin_eV": 1.01, "with_spin_orbit": {"sizes_of_spin_moments_μB": {"Cr": 3.09}, "net_spin_moment_μB_per_formula_unit": 3.0}, "without_it_on_the_same_k_points": {"sizes_of_spin_moments_μB": {"Cr": 3.09}, "net_spin_moment_μB_per_formula_unit": 3.0}, "list_of_orders": [{"order": "parallel spins", "energy_meV_per_magnetic_atom": 0}, {"order": "spins opposed in 1/4 of the Cr–Cr pairs at 4.43 Å and half at 6.26 Å", "energy_meV_per_magnetic_atom": 58}, {"order": "spins opposed in half of the Cr–Cr pairs at 4.43 Å and all at 6.26 Å", "energy_meV_per_magnetic_atom": 93}, {"order": "spins opposed in 2/3 of the Cr–Cr pairs at 4.43 Å and 1/3 at 6.26 Å", "energy_meV_per_magnetic_atom": 201}]}, "ground_state": {"method": "r²SCAN", "program": "dft", "energy_above_hull_meV_per_atom": 41}, "notes_on_the_results": {"notes": ["By their coarse meshes of k-points, the list's energies can be several meV off.", "This is the lowest state found from five collinear starts. The list's distances and energies, per Cr, are from rougher runs with fewer k-points, on the structure relaxed from parallel spins. With the two compared states relaxed and with the full k-points, the best other state of short period (spins opposed in half of the pairs at 4.43 Å and all at 6.26 Å) lies 91 meV per Cr higher. An order that turns over less often, as with two layers up and two down, or unevenly, as with one spin in four, lies closer to parallel spins, at +54 meV per Cr with the full k-points, but isn't counted as the best other state. The list leaves out further states, from +242 up.", "It is a half-metal, with its gap in the minority spin."]}}